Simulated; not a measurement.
{"material": "amorphous Zr₆₄Lu₁₈La₁₃Hf₅ oxide", "nominal_atomic_percent": {"Hf": 1.76, "La": 4.57, "Lu": 6.33, "O": 64.85, "Zr": 22.5}, "how_its_cells_were_made": "The learned potential PET-MAD-S 1.6 cooled 6 melts of about 99 atoms (starting temperature 3600 to 4500 K) at 82 to 240 K/ps, with its pressure corrected to DFT's, to 45% of their starting temperature, and then to 300 K in a few ps. VASP, in r²SCAN+rVV10 without spin, then relaxed each glass's atoms and volume at 0 K. Springs kept the hot anions from pairing. So fast a quench leaves more disorder than a real glass has, and the composition may really crystallise or unmix.", "cell": "Number 3 of 6. One cell's values scatter about the glass's.", "atoms_in_the_cell": {"Hf": 2, "La": 4, "Lu": 6, "O": 63, "Zr": 22}, "structure": {"method": "A learned potential's quench, last relaxed in r²SCAN+rVV10 by our DFT code.", "cubic_cell_side_angstrom": 10.916, "positions_angstrom": {"Hf": [[0.04, 2.73, 3.31], [6.03, 10.58, 4.74]], "La": [[9.5, 1.3, 5.82], [8.86, 5.89, 0.53], [1.57, 4.02, 6.13], [6.21, 6.17, 3.48]], "Lu": [[2.69, 4.66, 2.76], [2.89, 8.22, 4.63], [4.85, 2.73, 5.07], [10.12, 9.59, 10.26], [9.9, 10.38, 2.66], [9.23, 6.94, 8.04]], "O": [[5.13, 10.17, 2.81], [2.23, 8.06, 6.78], [7.18, 10.31, 9.16], [0.3, 3.06, 9.82], [6.49, 4.03, 4.54], [2.58, 6.49, 9.76], [9.24, 1.49, 3.37], [4.66, 8.53, 8.6], [0.73, 1.98, 4.97], [8.68, 1.58, 9.08], [5.36, 6.17, 6.15], [4.46, 9.45, 5.75], [2.88, 9.18, 10.7], [8.5, 3.78, 10.45], [4.95, 4.4, 9.8], [7.21, 8.72, 1.03], [1.06, 7.22, 4.06], [5.19, 7.32, 0.22], [10.69, 2.75, 7.38], [8.87, 10.81, 0.75], [7.97, 5.2, 8.05], [0.41, 8.55, 8.66], [1.92, 10.16, 5.18], [7.75, 4.8, 2.24], [8.71, 7.88, 9.97], [7.56, 10.75, 6.27], [10.61, 5.48, 6.4], [10.23, 5.46, 9.25], [2.31, 4.28, 8.39], [2.67, 1.88, 9.79], [0.22, 6.02, 0.88], [0.31, 0.62, 10.33], [2.1, 2.61, 2.57], [6.6, 8.49, 5.06], [7.8, 2.79, 7.02], [4.46, 7.6, 3.3], [7.15, 7.78, 7.97], [9.3, 3.75, 4.3], [3.69, 1.02, 4.49], [7.36, 1.84, 1.35], [4.71, 4.92, 1.98], [5.12, 1.32, 9.04], [2.77, 6.81, 1.53], [7.78, 10.07, 3.42], [3.07, 0.69, 1.08], [10.48, 2.84, 1.29], [10.14, 9.97, 4.8], [3.4, 4.22, 4.66], [2.36, 4.15, 0.48], [6.4, 1.52, 3.95], [10.91, 0.05, 7.4], [8.04, 6.16, 5.33], [0.64, 0.72, 2.36], [2.42, 9.24, 2.66], [9.8, 8.03, 6.33], [2.65, 1.98, 7.13], [5.28, 0.88, 6.41], [5.31, 10.11, 0.19], [0.68, 4.65, 3.7], [2.64, 10.5, 8.33], [10.81, 8.96, 1.22], [5.17, 3.59, 7.03], [9.35, 7.42, 3.34]], "Zr": [[0.47, 9.24, 6.51], [9.05, 1.9, 0.16], [6.85, 10.58, 1.61], [6.61, 8.58, 9.92], [5.58, 7.98, 6.83], [6.88, 0.94, 7.94], [9.2, 3.63, 8.54], [7.68, 2.95, 3.13], [0.96, 1.49, 8.51], [6.84, 4.74, 6.48], [4.16, 8.65, 1.55], [10.0, 5.73, 4.59], [2.49, 0.38, 3.04], [1.14, 5.02, 9.97], [2.52, 8.27, 8.86], [1.47, 2.12, 0.61], [4.03, 3.15, 8.63], [0.95, 7.51, 2.05], [3.74, 0.08, 10.13], [3.3, 0.18, 6.41], [8.58, 8.55, 4.81], [4.13, 5.61, 0.21]]}}, "density": {"method": "The volume that VASP's r²SCAN+rVV10 gave after the learned potential's quench.", "known_error": "It was 4% from the measured density (root mean square) in 45 oxide glasses and dense films.", "g_per_cm3": 6.35}, "thermal_conductivity": {"method": "Calculated by the harmonic theory of Allen and Feldman, in r²SCAN+rVV10 without spin, by our plane-wave PAW DFT code. That relaxed the cell's atoms again at its volume, to 0.003 eV/Å, and found its force constants by perturbation theory, at 500 eV and Γ. They were interpolated to 4×4×4 wavevectors, with the long-ranged forces of the Born charges. A mode's diffusivity sums its couplings to the others by the heat flux, and we gave that sum's delta function a Gaussian's standard deviation of 1.1 meV, which is four spacings of the lower half of the modes. The modes have Bose–Einstein statistics, and the structure is frozen at every temperature. Anharmonicity, the long free paths of sound waves, any electrons' heat and a film's interfaces are left out.", "known_error": "It usually reads low, and it failed its check on films. For about 55 bulk oxide glasses at room temperature, it gave a median 0.8 of the measured value, and 0.65 to 1.1 for eight in ten. About a quarter of those were measured as diffusivities, which we multiplied by our own heat capacities. For 19 oxide and nitride films the median was 0.8 too, but that range was 0.5 to 1.6, and it predicted the changes between one laboratory's films no better than assuming none. In–Zn and In–Ga–Zn oxides read 0.45 to 0.75, and no oxide of Hf or Zr could be checked. Other temperatures are nearly unchecked, and the cold values can be much lower still, as Si₃N₄'s was at 100 K.", "cautions": ["Some of these results are doubtful; see the notes after them."], "at_300_k_w_per_m_k": 0.838, "along_x_y_and_z_at_300_k_w_per_m_k": [0.802, 0.839, 0.873], "by_temperature_w_per_m_k": {"100 K": 0.415, "150 K": 0.58, "200 K": 0.698, "250 K": 0.781, "300 K": 0.838, "400 K": 0.908, "500 K": 0.946, "600 K": 0.968}, "notes_on_the_results": {"cautions": ["In this cell, some interpolated modes away from Γ are imaginary, and are left out."]}}, "dielectric_response": {"method": "Perturbation theory in r²SCAN+rVV10 by our DFT code, on a shifted 2×2×2 mesh, with the ions' part from the harmonic modes at Γ. One soft mode can dominate that part in a cell.", "known_error": "These weren't themselves checked against measurements. In 356 oxide cells both constants were a median 2% above those of a method in VASP, whose static constant erred by about 25% against measured oxides. That one was 1.6 to 1.8 times too high for five of nine films with much La or Zr, and only 0.4 to 0.6 of the four highest measured constants, those of Nb₂O₅, SrTa₂O₆, LaLuO₃ and a bismuth borate.", "electronic_dielectric_constant": 4.42, "static_dielectric_constant": 22.2, "mean_born_charges_e": {"Hf": 4.66, "La": 4.25, "Lu": 3.83, "O": -2.53, "Zr": 5.01}}, "notes_on_the_results": {"remarks": ["1 of the 6 melts showed Bragg peaks at first, and ended amorphous only when cooled again, faster."]}, "run_times": ["r²SCAN+rVV10 relaxation, perturbation theory with a field and Allen–Feldman sums in our DFT code (97 atoms): 617 s on 16 vCPUs (AMD EPYC)."]}